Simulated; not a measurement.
{"formula": "C6H5N3", "space_group": "P2_1/m", "property": "spin–orbit splittings at the band edges", "method": {"name": "r²SCAN with spin–orbit coupling", "program": "dft", "known_error": "In our tests on 11 semiconductors with no atom heavier than tellurium, r²SCAN's split-off energies were typically 5% under the measured ones (in Carrier and Wei, arXiv:cond-mat/0403409), while its gaps are usually too narrow, and its spin splittings have had only one test against measurement (Sakano et al., arXiv:1205.3005)."}, "notes": ["The bands, and so the gap, were made self-consistent with spin–orbit coupling, with no atom moved.", "The crystal has an inversion, which with time reversal keeps every level twofold, so no band's spins are split.", "Coordinates of k are in the reciprocal axes of the conventional cell.", "The remaining notes are on the crystal's structure and ground state.", "In a crystal of molecules, the gap in r²SCAN+rVV10 was typically 35 to 45% narrower than by G₀W₀ in our tests."], "caution": "The crystal's structure or ground state is in some doubt; see the notes after the results.", "structure": {"cell": {"a": 3.784, "b": 7.747, "c": 9.302, "beta": 84.87}, "sites": [["C", "2e", 0.0952, 0.25, 0.1547], ["C", "2e", 0.2834, 0.25, 0.0169], ["C", "2e", 0.4316, 0.25, 0.8964], ["C", "2e", 0.6938, 0.25, 0.4098], ["C", "4f", 0.0134, 0.5974, 0.7738], ["H", "2e", 0.5562, 0.25, 0.789], ["H", "4f", 0.0578, 0.5264, 0.1773], ["H", "4f", 0.3799, 0.1349, 0.5701], ["N", "2e", 0.4883, 0.25, 0.5346], ["N", "4f", 0.2092, 0.5952, 0.6488]], "relaxed_in": "r²SCAN+rVV10", "starting_structure": "a measured one from the Crystallography Open Database"}, "values": {"r²SCAN_gap_without_the_coupling_eV": 3.1, "r²SCAN_gap_with_the_coupling_eV": 3.1, "valence_top_at": "zone-boundary point k = (0.5, 0, 0)", "conduction_bottom_at": "near k = (0.03, 0, −0.14)", "valence_spin_splitting_meV": 0, "valence_spin_splitting_coefficient_α_eV_Å": 0, "conduction_spin_splitting_meV": 0, "conduction_spin_splitting_coefficient_α_eV_Å": 0}, "ground_state": {"method": "r²SCAN+rVV10", "program": "dft", "energy_above_hull_meV_per_atom": 308, "magnetic_order": "none"}, "notes_on_the_results": {"notes": ["Without the coupling, neither edge is a threefold level that lies clear of the other bands, so no split-off energy is given.", "The remaining notes are on the crystal's structure and ground state.", "Its volume ends 6% smaller and its cell's a ends 13% shorter than in the measured structure from which it began. The calculation leaves out thermal and zero-point expansion."]}, "run_times": {"this_property": ["r²SCAN single point (28 atoms, 45 k-points): 8 s on 4 vCPUs (AMD EPYC).", "r²SCAN single point (28 atoms, 144 k-points): 8 s on 16 vCPUs (AMD EPYC).", "r²SCAN single point with band energies, 2 runs (28 atoms, 45 k-points): 6 s (bands at 26 k-points) and 9 s (bands at 88 k-points) on 16 vCPUs (AMD EPYC).", "r²SCAN+SOC single point with band energies (28 atoms, 45 k-points, with a search for the band edges over many further k-points): 12 s on 16 vCPUs (AMD EPYC).", "Together these used 9.9 vCPU-minutes."]}}